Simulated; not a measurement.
{"title": "Co-reactant's ligand exchange, on α-cristobalite SiO₂(101) with 4.9 single silanols per nm²: first MoCl₅ binds at O–H and loses Cl as HCl; then H₂O replaces the grafted group's Cl with OH, releasing HCl; and in this step H₂O replaces the grafted group's Cl with OH, releasing HCl", "sort": "co-reactant's ligand exchange", "process": "Steps of this sort occur in a co-reactant's half-cycle of atomic layer deposition. These molecules and this surface are one of many combinations that were calculated for comparison, and need not be a working process.", "equation": "O–MoCl₃(OH)* + H₂O → O–MoCl₂(OH)₂* + HCl", "notation": "A star marks what is bound to the surface. The atoms before a grafted atom count the surface's hydrogens that its ligands have taken, and it may be bonded to more.", "surface": "α-cristobalite SiO₂(101) with 4.9 single silanols per nm², carrying the product of O–H* + MoCl₅ → O–MoCl₄* + HCl, and then of O–MoCl₄* + H₂O → O–MoCl₃(OH)* + HCl. Its Mo atom is bonded to one O of the face's own", "molecules": ["MoCl₅, molybdenum pentachloride", "H₂O, water", "HCl, hydrogen chloride"], "series": [{"series": "on α-cristobalite SiO₂(101) with 4.9 single silanols per nm²: first MCl₅ binds at O–H and loses Cl as HCl; then H₂O replaces the grafted group's Cl with OH, releasing HCl; and in this step H₂O replaces the grafted group's Cl with OH, releasing HCl", "what_changes": "the central atom M", "here": "Mo"}, {"series": "on α-cristobalite SiO₂(101) with 4.9 single silanols per nm²: H₂O replaces one Cl of grafted MoCl₅ after another", "what_changes": "the number of ligands already replaced", "here": 1}], "method": {"slab": "The slab was cut from the bulk crystal, with two sheets of tetrahedra. Its lowest layers are held at the bulk's places, and their cut bonds are capped with H. Its top was annealed with the learned potential PET-MAD-S 1.6, and r²SCAN+rVV10 then chose among several forms. The cell has r²SCAN+rVV10's own lattice constants. For this record DFT relaxed all but the 40 held atoms of the slab's 117 (MoSi₃₂H₁₆O₆₅Cl₃), in a periodic cell of 12.86 by 12.86 Å at 99° (1.63 nm²) that is 27.5 Å high.", "dft": "Plane-wave PAW DFT in our DFT code, with a cutoff of 540 eV (around which the plane waves fade out), the Γ point alone, Gaussian smearing of 0.01 eV and a dipole correction. Each gas is one molecule in a box, at the same cutoff. Structures were converged on r²SCAN+rVV10's own forces, to 0.03 eV/Å unless a doubt says otherwise, by our optimiser, in which a learned potential only chooses the next point. Each energy is then a single point with a search for lower electronic states, magnetic ones included. The values in HSE06-D3(BJ), rev-vdW-DF2 and RPBE are such single points on r²SCAN+rVV10's structures, and not those methods' own minima or saddles. RPBE has no dispersion term, so can put a state that dispersion binds, as it does a large adsorbed molecule, far too high.", "search": "Paths were searched with the potential PET-MAD (PET-MAD-S 1.6, learned from r²SCAN without spin), with D3(BJ) added. From 7 choices of reacting atoms it relaxed 209 poses with the bonds half made, tried to climb from 32 of them to saddles, and drove the bonds from 20 other starts, and found 39 paths, repeats included. The choices were of these sorts: at the grafted Mo, with the molecule's hydrogen going straight to the Cl; at the grafted Mo, with the molecule's proton passed on by an OH bonded to one Si. A second learned potential made 154 further searches for saddles and relaxed 200 poses of the adsorbed gas. The path that is given began as the second potential's proposal. 8 of the lowest paths were then tried in DFT. The record gives one that runs downhill from the gas if there is one, and otherwise the lowest, preferring those without side reactions. Each saddle has a negative curvature in DFT, and was followed down on both sides. A lower path, or another reaction altogether, may exist. Any barrier between the gas and the path's start wasn't searched for in DFT. For the product and adsorbed gas, DFT also began from a like step's form, with this step's elements put in and relaxed on a learned potential.", "clusters": "A value “on a cluster” is the slab's in HSE06-D3(BJ), plus the named method's less HSE06-D3(BJ)'s on H8Cl3MoO4Si, which is cut from each structure around the reacting atoms, with H on its 4 cut bonds. A gas is its own cluster. Those runs are our DFT code's, all-electron and scalar-relativistic, with the functionals in x2c-TZVPPall with added diffuse functions, and with no counterpoise correction. CCSD(T) is on restricted Hartree–Fock orbitals, with a frozen core and frozen natural orbitals, in x2c-TZVPPall, and MP2 adds the step to x2c-QZVPPall with diffuse functions, without extrapolating. Whatever the cluster leaves out, such as most of a molecule's binding by dispersion, stays the hybrid's. As a test of the cut, the change from r²SCAN+rVV10 to HSE06-D3(BJ) in the barrier differs by 0.02 eV between cluster and slab, or 2% of that value.", "zero_point_terms": "They are harmonic, from the vibrations of 13 atoms at and around the reacting bonds, with all the others held. Each is for r²SCAN+rVV10's own states, and needn't suit a method whose value is between others.", "warnings": "The optimiser's points go through the program's interface for dynamics, which can warn of a trajectory's energy whenever the search jumps to an unrelated structure. A real change of electronic state at a given structure shows against its single point, and is then listed as a doubt."}, "known_errors": ["This sort of step missed our check against measurements. Against 4 measured apparent activation energies, of silanes with silica's OH and of water with Al–CH₃, with zero-point terms added, r²SCAN+rVV10 was off by 0.27 eV on average (31% of their mean size), and too low in 2. On the same structures the error was 0.26 eV (30%) in HSE06-D3(BJ), 0.28 eV (33%) in rev-vdW-DF2, 0.48 eV (56%) in RPBE. Of 5 differences over 0.3 eV between those cases, r²SCAN+rVV10 had the right sign in 3, and was off by 0.45 eV (55%) on average. One reference was measured in supercritical CO₂, and one is our slope through two measured rates. No barrier of a metal precursor, or on a nitride, was checked. As a rough test of energies, one molecule's ligand exchanges in r²SCAN+rVV10 released this share of a whole cycle's measured heat, which includes the film's condensation: 72% for Al₂O₃.", "In 97 random steps of this kind, searched with one potential, a second search with twice the tries found a path more than 0.1 eV lower, or one with no barrier, in 16, where barriers averaged 0.9 eV. Three slower ones hadn't ended, and neither search can find a mechanism that wasn't among its routes.", "On our structures, mostly of non-metals, VASP's single points repeated 133 of r²SCAN+rVV10's barriers to 0.008 eV on average (1% of their mean size), and 159 reaction energies to 0.012 eV (1%). A finer k-mesh moved such values by under 0.01 eV on average (under 1%), and by 0.17 eV at most.", "Energies are electronic ones, extrapolated to no smearing, with no zero-point, thermal or entropy terms and no spin–orbit coupling. They hold for this slab and coverage, and the slab's size wasn't varied for this case."], "reacting_bonds": {"site_and_mechanism": "at the grafted Mo, with the molecule's proton passed on by an OH bonded to one Si", "bonds_to_form": ["Mo111–O118", "H119–O104", "H102–Cl112"], "bonds_to_break": ["O118–H119", "O104–H102"], "bonds_free_to_break_or_stay": ["Mo111–Cl112"]}, "outcome": "One saddle was found on the path. The path's largest rise is from the adsorbed complex to the products apart.", "values": [{"quantity": "barrier", "definition": "The energy of the saddle less that of the adsorbed complex. The path itself starts 0.29 eV above the latter, and no barrier between those two was calculated.", "eV": {"r²SCAN+rVV10": 0.97, "CCSD(T) on a cluster": 1.1, "HSE06-D3(BJ)": 1.02, "rev-vdW-DF2": 0.9, "RPBE": 0.75, "ωB97M-V on a cluster": 1.08}, "agreement": "The slab's 3 methods with dispersion span 0.12 eV, or 12% of r²SCAN+rVV10's value.", "zero_point_term_to_add_eV": {"r²SCAN+rVV10": -0.12}}, {"quantity": "saddle's energy from the gas", "definition": "The energy of the saddle less that of the reactants apart. It's negative where the saddle lies below the gas's level.", "eV": {"r²SCAN+rVV10": -0.21, "CCSD(T) on a cluster": 0.01, "HSE06-D3(BJ)": -0.03, "rev-vdW-DF2": -0.16, "RPBE": 0.28, "ωB97M-V on a cluster": -0.04}, "agreement": "The slab's 3 methods with dispersion agree on the sign, and span 0.18 eV, or 86% of r²SCAN+rVV10's value. RPBE, without dispersion, has the opposite sign to r²SCAN+rVV10.", "zero_point_term_to_add_eV": {"r²SCAN+rVV10": -0.01}}, {"quantity": "reverse barrier", "definition": "The energy of the saddle less that of the path's end.", "eV": {"r²SCAN+rVV10": 0.13, "CCSD(T) on a cluster": 0.29, "HSE06-D3(BJ)": 0.24, "rev-vdW-DF2": 0.17, "RPBE": 0.31, "ωB97M-V on a cluster": 0.26}, "agreement": "The slab's 3 methods with dispersion span 0.11 eV, or 85% of r²SCAN+rVV10's value.", "zero_point_term_to_add_eV": {"r²SCAN+rVV10": -0.01}}, {"quantity": "largest rise", "definition": "Each method's own largest rise from one state to a later one, between the reactants and the products, among the states that it calculated. In r²SCAN+rVV10 it's from the adsorbed complex to the products apart.", "eV": {"r²SCAN+rVV10": 1.4, "CCSD(T) on a cluster": 1.3, "HSE06-D3(BJ)": 1.32, "rev-vdW-DF2": 1.25, "RPBE": 0.75, "ωB97M-V on a cluster": 1.32}, "agreement": "The slab's 3 methods with dispersion span 0.15 eV, or 11% of r²SCAN+rVV10's value.", "zero_point_term_to_add_eV": {"r²SCAN+rVV10": -0.17}}, {"quantity": "adsorption energy", "definition": "The energy of the adsorbed complex less that of the reactants apart. It's negative where the gas binds, before it reacts. Only places near the reacting sites were searched.", "eV": {"r²SCAN+rVV10": -1.19, "CCSD(T) on a cluster": -1.09, "HSE06-D3(BJ)": -1.05, "rev-vdW-DF2": -1.06, "RPBE": -0.48, "ωB97M-V on a cluster": -1.12}, "agreement": "The slab's 3 methods with dispersion agree on the sign, and span 0.14 eV, or 12% of r²SCAN+rVV10's value. RPBE, without dispersion, has the same sign as r²SCAN+rVV10.", "zero_point_term_to_add_eV": {"r²SCAN+rVV10": 0.12}}, {"quantity": "reaction energy", "definition": "The energy of the products apart less that of the reactants apart. It's negative where the step releases energy. The surface after was relaxed from this path's end, and may not be in its lowest form.", "eV": {"r²SCAN+rVV10": 0.21, "CCSD(T) on a cluster": 0.21, "HSE06-D3(BJ)": 0.28, "rev-vdW-DF2": 0.19, "RPBE": 0.11, "ωB97M-V on a cluster": 0.2}, "agreement": "The slab's 3 methods with dispersion agree on the sign, and span 0.09 eV, or 43% of r²SCAN+rVV10's value. RPBE, without dispersion, has the same sign as r²SCAN+rVV10.", "zero_point_term_to_add_eV": {"r²SCAN+rVV10": -0.05}}, {"quantity": "reaction energy to the lowest product found", "definition": "The same equation's energy, to the lowest product found, which DFT relaxed from a form that this or a like step had reached. This case's series take this value. In it O97 is bonded to H119 and Si73; O104 is bonded to H102, Si81 and Mo111; Mo111 is bonded to O118, O115, O98, Cl114, Cl112 and O104; O118 is bonded to H120 and Mo111; H119 is bonded to O97.", "eV": {"r²SCAN+rVV10": -0.06, "HSE06-D3(BJ)": 0.1, "rev-vdW-DF2": -0.03, "RPBE": 0.13}, "agreement": "The slab's 3 methods with dispersion disagree on the sign, and span 0.16 eV. RPBE, without dispersion, has the opposite sign to r²SCAN+rVV10."}, {"quantity": "reaction energy before anything leaves", "definition": "The energy of the path's end less that of the reactants apart.", "eV": {"r²SCAN+rVV10": -0.35, "CCSD(T) on a cluster": -0.28, "HSE06-D3(BJ)": -0.27, "rev-vdW-DF2": -0.33, "RPBE": -0.03, "ωB97M-V on a cluster": -0.3}, "agreement": "The slab's 3 methods with dispersion agree on the sign, and span 0.08 eV, or 23% of r²SCAN+rVV10's value.", "zero_point_term_to_add_eV": {"r²SCAN+rVV10": 0.0}}, {"quantity": "desorption energy of what leaves", "definition": "The energy of the products apart less that of the path's end. It includes the surface's relaxation afterwards, and no barrier to it was searched for.", "eV": {"r²SCAN+rVV10": 0.56, "CCSD(T) on a cluster": 0.48, "HSE06-D3(BJ)": 0.54, "rev-vdW-DF2": 0.52, "RPBE": 0.14, "ωB97M-V on a cluster": 0.5}, "agreement": "The slab's 3 methods with dispersion agree on the sign, and span 0.04 eV, or 7% of r²SCAN+rVV10's value. RPBE, without dispersion, has the same sign as r²SCAN+rVV10.", "zero_point_term_to_add_eV": {"r²SCAN+rVV10": -0.05}}], "rate_constants": {"about": "log₁₀ of rates in s⁻¹ over one saddle at one site, by harmonic transition-state theory. Each takes its method's energies, and r²SCAN+rVV10's quantum vibrations of the atoms that the zero-point terms cover, with those under 50 cm⁻¹ raised to that. The spread is that of the methods with dispersion. It isn't the whole error, since tunnelling, other paths, anharmonic motion and the other atoms' entropy are left out. None is given where a barrier is too low for the theory, or from a molecule that the method binds by under 3kT. They haven't been checked against measurements, and aren't rates of growth or etching.", "tables": [{"of": "From the gas over the saddle. It's for a free site and an ideal gas at 1 Torr, and holds while adsorbed molecules mostly desorb again. None is given where they would mostly fill the site. The products lie above this saddle, so the whole step can be far slower.", "rates": [{"celsius": 200, "log10_per_second": {"r²SCAN+rVV10": null, "CCSD(T) on a cluster": 1.6, "HSE06-D3(BJ)": 2.0, "rev-vdW-DF2": 3.3, "RPBE": -1.3, "ωB97M-V on a cluster": null}}, {"celsius": 300, "log10_per_second": {"r²SCAN+rVV10": 3.5, "CCSD(T) on a cluster": 1.5, "HSE06-D3(BJ)": 1.9, "rev-vdW-DF2": 3.0, "RPBE": -0.8, "ωB97M-V on a cluster": 2.0}, "spread_in_decades": 2.0}, {"celsius": 400, "log10_per_second": {"r²SCAN+rVV10": 3.1, "CCSD(T) on a cluster": 1.5, "HSE06-D3(BJ)": 1.8, "rev-vdW-DF2": 2.7, "RPBE": -0.5, "ωB97M-V on a cluster": 1.9}, "spread_in_decades": 1.6}]}, {"of": "From the adsorbed complex over the saddle. The molecule can desorb instead, so this doesn't rank gases by how readily they react. The products lie above this saddle, so the whole step can be far slower.", "rates": [{"celsius": 100, "log10_per_second": {"r²SCAN+rVV10": 0.6, "CCSD(T) on a cluster": -1.1, "HSE06-D3(BJ)": 0.1, "rev-vdW-DF2": 1.7, "RPBE": 3.6, "ωB97M-V on a cluster": -0.7}, "spread_in_decades": 2.8}, {"celsius": 200, "log10_per_second": {"r²SCAN+rVV10": 3.0, "CCSD(T) on a cluster": 1.7, "HSE06-D3(BJ)": 2.6, "rev-vdW-DF2": 3.8, "RPBE": 5.4, "ωB97M-V on a cluster": 1.9}, "spread_in_decades": 2.1}, {"celsius": 300, "log10_per_second": {"r²SCAN+rVV10": 4.5, "CCSD(T) on a cluster": 3.4, "HSE06-D3(BJ)": 4.2, "rev-vdW-DF2": 5.2, "RPBE": 6.5, "ωB97M-V on a cluster": 3.6}, "spread_in_decades": 1.8}, {"celsius": 400, "log10_per_second": {"r²SCAN+rVV10": 5.6, "CCSD(T) on a cluster": 4.7, "HSE06-D3(BJ)": 5.3, "rev-vdW-DF2": 6.2, "RPBE": 7.3, "ωB97M-V on a cluster": 4.8}, "spread_in_decades": 1.5}]}, {"of": "Backwards from the path's end over the saddle. The molecule can desorb instead, so this doesn't rank gases by how readily they react.", "rates": [{"celsius": 100, "log10_per_second": {"r²SCAN+rVV10": 10.1, "CCSD(T) on a cluster": 8.0, "HSE06-D3(BJ)": 8.6, "rev-vdW-DF2": 9.5, "RPBE": null, "ωB97M-V on a cluster": 8.4}, "spread_in_decades": 2.1}, {"celsius": 200, "log10_per_second": {"r²SCAN+rVV10": 10.4, "CCSD(T) on a cluster": 8.7, "HSE06-D3(BJ)": 9.2, "rev-vdW-DF2": 10.0, "RPBE": null, "ωB97M-V on a cluster": 9.1}, "spread_in_decades": 1.7}, {"celsius": 300, "log10_per_second": {"r²SCAN+rVV10": 10.6, "CCSD(T) on a cluster": 9.2, "HSE06-D3(BJ)": 9.7, "rev-vdW-DF2": 10.2, "RPBE": null, "ωB97M-V on a cluster": 9.5}, "spread_in_decades": 1.4}, {"celsius": 400, "log10_per_second": {"r²SCAN+rVV10": 10.8, "CCSD(T) on a cluster": 9.6, "HSE06-D3(BJ)": 10.0, "rev-vdW-DF2": 10.5, "RPBE": null, "ωB97M-V on a cluster": 9.8}, "spread_in_decades": 1.2}]}]}, "states": {"about": "All of these are r²SCAN+rVV10's, unless a key names another method. An atom's number is its place in the cell, and a bonded neighbour is any atom within about 1.3 times the sum of the covalent radii, which at a saddle can be a mere contact. Energies count from the surface before the step, with any arriving gas far away. An imaginary wavenumber is from DFT's curvature along a direction that the optimiser's model gave, so its size is a lower limit. Stiff vibrations are the harmonic ones above 1300 cm⁻¹, of the atoms around the reacting bonds alone. Atoms' moments are Hirshfeld's. A slab's gap and edges are those of the whole thin slab at its k-points, surface states and underside included, so they aren't the material's own. Where a molecule has no bound empty level, its LUMO is a state of its box. The dipole is the whole cell's, and is positive where its positive end is on top.", "in_order": [{"state": "the surface before the step", "is": "a minimum", "lengths_Å": {"H102–Cl112": 2.32, "O104–H102": 0.97, "Mo111–Cl112": 2.42}, "stiff_vibrations_per_cm": [3090, 3698], "bonded_neighbours_Å": {"H102": "O104 0.97", "O104": "H102 0.97, Si81 1.62", "Mo111": "O98 1.81, O115 1.86, Cl114 2.26, Cl113 2.28, Cl112 2.42", "Cl112": "Mo111 2.42"}, "bader_charges_e": {"H102": 0.62, "O104": -1.46, "Mo111": 2.34, "Cl112": -0.59}, "moments_muB": {"cell": 1.0, "Mo111": 0.79}, "gap_eV": {"r²SCAN+rVV10": 0.9, "HSE06-D3(BJ)": 2.17}, "band_edges_from_the_vacuum_eV": {"r²SCAN+rVV10": {"highest_filled": -6.57, "lowest_empty": -5.67}, "HSE06-D3(BJ)": {"highest_filled": -7.52, "lowest_empty": -5.35}}, "dipole_e_Å": -0.33}, {"state": "the arriving gas", "is": "a molecule of H₂O", "lengths_Å": {"O118–H119": 0.96}, "stiff_vibrations_per_cm": [1642, 3811, 3913], "bonded_neighbours_Å": {"O118": "H119 0.96, H120 0.96", "H119": "O118 0.96"}, "bader_charges_e": {"O118": -1.13, "H119": 0.57}, "homo_lumo_gap_eV": {"r²SCAN+rVV10": 7.22, "HSE06-D3(BJ)": 7.97}}, {"state": "the adsorbed complex", "is": "a minimum off the path, the lowest that was found with the gas whole, which may lie at another site", "energy_eV": -1.19, "lengths_Å": {"O118–H119": 0.98, "O118–Mo111": 2.24, "H120–O104": 1.75}, "stiff_vibrations_per_cm": [1672, 3314, 3430, 3714, 3818], "bonded_neighbours_Å": {"O104": "H102 0.97, Si81 1.63", "Mo111": "O115 1.84, O98 1.86, O118 2.24, Cl113 2.26, Cl114 2.32, Cl112 2.45", "O118": "H119 0.98, H120 0.99, Mo111 2.24", "H119": "O118 0.98", "H120": "O118 0.99"}, "bader_charges_e": {"O104": -1.46, "Mo111": 2.43, "O118": -1.23, "H119": 0.64, "H120": 0.65, "sum over the atoms from the gas": 0.06}, "moments_muB": {"cell": 1.0, "Mo111": 0.79}, "gap_eV": {"r²SCAN+rVV10": 1.39, "HSE06-D3(BJ)": 2.66}, "dipole_e_Å": -0.08}, {"state": "the path's start", "is": "a minimum", "energy_eV": -0.89, "lengths_Å": {"Mo111–O118": 2.21, "H119–O104": 1.93, "H102–Cl112": 2.13, "O118–H119": 0.98, "O104–H102": 0.98, "Mo111–Cl112": 2.49}, "stiff_vibrations_per_cm": [1628, 2696, 3432, 3500, 3795], "bonded_neighbours_Å": {"H102": "O104 0.98", "O104": "H102 0.98, Si81 1.63", "Mo111": "O115 1.79, O98 1.91, O118 2.21, Cl113 2.29, Cl114 2.31, Cl112 2.49", "Cl112": "Mo111 2.49", "O118": "H120 0.96, H119 0.98, Mo111 2.21", "H119": "O118 0.98"}, "bader_charges_e": {"H102": 0.61, "O104": -1.46, "Mo111": 2.42, "Cl112": -0.62, "O118": -1.19, "H119": 0.66, "sum over the atoms from the gas": 0.09}, "moments_muB": {"cell": 1.0, "Mo111": 0.79}, "gap_eV": {"r²SCAN+rVV10": 0.89, "HSE06-D3(BJ)": 2.19}, "dipole_e_Å": -0.18}, {"state": "the saddle", "is": "a saddle", "energy_eV": -0.21, "lengths_Å": {"Mo111–O118": 1.93, "H119–O104": 0.99, "H102–Cl112": 1.42, "O118–H119": 1.77, "O104–H102": 1.4, "Mo111–Cl112": 3.08}, "angles_deg": {"H119–O118–Mo111": 122, "Cl112–Mo111–O118": 72, "O118–H119–O104": 148, "H102–O104–H119": 94, "O104–H102–Cl112": 170, "Mo111–Cl112–H102": 88}, "imaginary_wavenumber_per_cm": 62, "stiff_vibrations_per_cm": [1416, 3018, 3286, 3760], "bonded_neighbours_Å": {"H102": "Cl112 1.42", "O104": "H119 0.99, Si81 1.65", "Mo111": "O115 1.82, O118 1.93, O98 1.94, Cl113 2.26, Cl114 2.32", "Cl112": "H102 1.42", "O118": "H120 0.97, Mo111 1.93", "H119": "O104 0.99"}, "bader_charges_e": {"H102": 0.49, "O104": -1.43, "Mo111": 2.44, "Cl112": -0.53, "O118": -1.11, "H119": 0.67}, "moments_muB": {"cell": 1.0, "Mo111": 0.79}, "gap_eV": {"r²SCAN+rVV10": 1.2, "HSE06-D3(BJ)": 2.52}, "dipole_e_Å": -0.31}, {"state": "the path's end", "is": "a minimum", "energy_eV": -0.35, "lengths_Å": {"Mo111–O118": 1.91, "H119–O104": 0.98, "H102–Cl112": 1.33, "O118–H119": 1.87, "O104–H102": 1.73, "Mo111–Cl112": 4.54}, "stiff_vibrations_per_cm": [2310, 2368, 3535, 3719], "bonded_neighbours_Å": {"H102": "Cl112 1.33", "O104": "H119 0.98, Si81 1.63", "Mo111": "O115 1.79, O118 1.91, O98 1.92, Cl113 2.28, Cl114 2.33", "Cl112": "H102 1.33", "O118": "H120 0.97, Mo111 1.91", "H119": "O104 0.98"}, "bader_charges_e": {"H102": 0.41, "O104": -1.45, "Mo111": 2.43, "Cl112": -0.42, "O118": -1.09, "H119": 0.65}, "moments_muB": {"cell": 1.0, "Mo111": 0.8}, "gap_eV": {"r²SCAN+rVV10": 1.29, "HSE06-D3(BJ)": 2.62}, "dipole_e_Å": -0.24}, {"state": "the surface after the step", "is": "a minimum", "lengths_Å": {"Mo111–O118": 1.9, "H119–O104": 0.97, "O118–H119": 1.87}, "stiff_vibrations_per_cm": [2689, 3619, 3717], "bonded_neighbours_Å": {"O104": "H119 0.97, Si81 1.60", "Mo111": "O115 1.80, O118 1.90, O98 1.91, Cl113 2.28, Cl114 2.33", "O118": "H120 0.97, Mo111 1.90", "H119": "O104 0.97"}, "bader_charges_e": {"O104": -1.48, "Mo111": 2.43, "O118": -1.09, "H119": 0.65}, "moments_muB": {"cell": 1.0, "Mo111": 0.8}, "gap_eV": {"r²SCAN+rVV10": 1.26, "HSE06-D3(BJ)": 2.59}, "band_edges_from_the_vacuum_eV": {"r²SCAN+rVV10": {"highest_filled": -6.01, "lowest_empty": -4.75}, "HSE06-D3(BJ)": {"highest_filled": -7.0, "lowest_empty": -4.41}}, "dipole_e_Å": -0.05}, {"state": "the leaving gas", "is": "a molecule of HCl", "lengths_Å": {"H102–Cl112": 1.28}, "stiff_vibrations_per_cm": [2972], "bonded_neighbours_Å": {"H102": "Cl112 1.28", "Cl112": "H102 1.28"}, "bader_charges_e": {"H102": 0.29, "Cl112": -0.29}, "homo_lumo_gap_eV": {"r²SCAN+rVV10": 7.77, "HSE06-D3(BJ)": 8.29}}]}, "structures": {"about": "Positions in Å of the reacting groups and the atoms that hold them, with the vacuum along +z. The slab is periodic in its plane, so two bonded atoms may be printed a cell apart. The minima and saddles are r²SCAN+rVV10's.", "the path's start": "Si81 5.07 12.24 12.78; O98 1.49 11.35 13.72; H102 4.44 12.15 14.89; O104 4.83 11.54 14.23; Mo111 1.04 11.45 15.58; Cl112 2.89 13.06 16.02; Cl113 -0.45 9.74 15.24; Cl114 1.13 10.85 17.81; O115 -0.01 12.90 15.49; O118 2.78 10.08 15.52; H119 3.48 10.33 14.88; H120 3.19 9.92 16.37", "the saddle": "Si81 5.07 12.27 12.77; O98 1.45 11.32 13.71; H102 4.19 12.63 15.16; O104 4.85 11.73 14.31; Mo111 1.18 11.23 15.62; Cl112 3.36 13.37 16.04; Cl113 -0.40 9.64 15.34; Cl114 1.28 10.84 17.91; O115 0.28 12.81 15.63; O118 2.90 10.36 15.51; H119 4.22 10.99 14.50; H120 3.22 10.08 16.38", "the path's end": "Si81 5.09 12.29 12.82; O98 1.40 11.23 13.76; H102 4.53 13.32 15.19; O104 4.92 11.85 14.37; Mo111 0.82 11.39 15.59; Cl112 4.15 14.47 15.73; Cl113 -0.57 9.62 15.25; Cl114 0.63 11.06 17.88; O115 0.05 13.00 15.43; O118 2.70 11.27 15.89; H119 4.11 11.40 14.68; H120 2.90 11.21 16.84"}, "run_times": ["search for the lowest product with the learned potential PET-MAD and D3(BJ), 3 runs (118 to 120 atoms): 451 to 593 s each on 16 vCPUs (AMD EPYC, Intel Xeon).", "first guesses at the step's saddles with the learned potential PET-MAD and D3(BJ), 3 runs (118 to 120 atoms): 300 to 398 s each on 16 vCPUs (AMD EPYC, Intel Xeon).", "relaxations with a learned potential, and not DFT, 4 runs (116 to 120 atoms): 32 to 43 s each on one shared H100.", "checks of the proposed structures with the learned potential PET-MAD and D3(BJ), 4 runs (118 to 120 atoms): 37 to 317 s each on 8 vCPUs (AMD EPYC, Intel Xeon).", "r²SCAN+rVV10 relaxation in our DFT code, with the learned potential PET-MAD choosing the steps, 23 runs (112 to 120 atoms): 25 to 773 s each on 16 vCPUs (AMD EPYC, AMD EPYC 9755, Intel Xeon, Intel Xeon 6975P-C).", "r²SCAN+rVV10 single point in our DFT code, with a search for lower electronic states, 26 runs (112 to 120 atoms): 40 to 360 s each on 16 vCPUs (AMD EPYC, AMD EPYC 9755, Intel Xeon).", "r²SCAN+rVV10 relaxation of a molecule in our DFT code, with the learned potential PET-MAD choosing the steps, 3 runs (2 to 6 atoms): 12 to 64 s each on 8 vCPUs (AMD EPYC).", "r²SCAN+rVV10 single point of a molecule in our DFT code, with a search for lower electronic states, 3 runs (2 to 6 atoms): 15 to 55 s each on 8 vCPUs (AMD EPYC, AMD EPYC 9755).", "search for the step's paths with the learned potential PET-MAD and D3(BJ) (120 atoms): 4,512 s on 16 vCPUs (Intel Xeon).", "searches for saddles and their ends with a learned potential, and not DFT, 3 runs (120 atoms): 22 to 387 s each on one shared H100.", "turning groups about their bonds, with no energies: 2 s on 4 vCPUs (Intel Xeon).", "r²SCAN+rVV10 search for saddles and their ends in our DFT code, with the learned potential PET-MAD choosing the steps (120 atoms): 2,150 s on 16 vCPUs (AMD EPYC).", "rev-vdW-DF2 single point in our DFT code, with a search for lower electronic states, 2 runs (117 to 118 atoms): 129 to 221 s each on 16 vCPUs (AMD EPYC 9755).", "RPBE single point in our DFT code, with a search for lower electronic states, 2 runs (117 to 118 atoms): 88 to 107 s each on 16 vCPUs (AMD EPYC 9755, Intel Xeon).", "HSE06-D3(BJ) single point in our DFT code, with a search for lower electronic states (118 atoms): 15 s on one H100.", "rev-vdW-DF2 single point of a molecule in our DFT code, with a search for lower electronic states, 2 runs (2 to 3 atoms): 11 to 26 s each on 8 vCPUs (AMD EPYC, AMD EPYC 9755).", "RPBE single point of a molecule in our DFT code, with a search for lower electronic states, 2 runs (2 to 3 atoms): 6 to 9 s each on 8 vCPUs (AMD EPYC, Intel Xeon).", "HSE06-D3(BJ) single point of a molecule in our DFT code, with a search for lower electronic states, 2 runs (2 to 3 atoms): 12 to 62 s each on 8 vCPUs (AMD EPYC, Intel Xeon).", "HSE06-D3(BJ) single point in our DFT code, with a search for lower electronic states (117 atoms): 607 s on 16 vCPUs (AMD EPYC 9755).", "rev-vdW-DF2 single points on 5 structures in our DFT code, with a search for lower electronic states (120 atoms): 605 s on 16 vCPUs (AMD EPYC 9755).", "RPBE single points on 5 structures in our DFT code, with a search for lower electronic states (120 atoms): 551 s on 16 vCPUs (AMD EPYC 9755).", "HSE06-D3(BJ) single points on 5 structures in our DFT code, with a search for lower electronic states (120 atoms): 78 s on one H100.", "r²SCAN+rVV10 force constants by finite differences in our DFT code, 6 runs (117 to 120 atoms): 955 to 2,720 s each on 16 vCPUs (AMD EPYC, AMD EPYC 9755, Intel Xeon).", "r²SCAN+rVV10 force constants by finite differences in our DFT code, 2 runs (2 to 3 atoms): 35 to 128 s each on 8 vCPUs (AMD EPYC, Intel Xeon).", "search for paths from the adsorbed complex with the learned potential PET-MAD and D3(BJ) (120 atoms): 3,745 s on 8 vCPUs (AMD EPYC 9755).", "single points of a molecule or a capped cluster in HSE06-D3(BJ), ωB97M-V, r²SCAN+rVV10, in a triple-zeta basis, in our DFT code, 8 runs (2 to 17 atoms): 4 to 172 s each on 8 vCPUs (AMD EPYC, AMD EPYC 9755).", "CCSD(T) of a molecule or a capped cluster in a triple-zeta basis, with MP2 in a quadruple-zeta one, in our DFT code, 2 runs (14 to 15 atoms): 526 to 528 s each on 16 vCPUs (AMD EPYC, AMD EPYC 9755).", "CCSD(T) of a molecule or a capped cluster in a triple-zeta basis, with MP2 in a quadruple-zeta one, in our DFT code, 2 runs (2 to 3 atoms): 4 to 6 s each on 8 vCPUs (AMD EPYC, AMD EPYC 9755).", "CCSD(T) of a molecule or a capped cluster in a triple-zeta basis, with MP2 in a quadruple-zeta one, in our DFT code, 4 runs (17 atoms): 521 to 1,468 s each on 32 vCPUs (AMD EPYC 9755)."]}